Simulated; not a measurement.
{"formula": "Na3LiCe2O6", "space_group": "C2/m", "property": "effective masses", "method": {"name": "r²SCAN without spin–orbit coupling or phonons, as the bare bands' conductivity masses, averaged over each edge's carriers at 300 K", "program": "The DFT code and BoltzTraP2 26.3.1"}, "notes": ["A carrier's mass is the harmonic mean over directions.", "The distance to the next band is the least at one k-point, among the states within 0.1 eV of the edge.", "A density-of-states mass gives the effective density of states at 300 K, and can lie under the conductivity mass where a band isn't parabolic.", "Values are capped at 50 mₑ. A heavier mass is only rough, and the interpolation's noise can make it far too light.", "Coordinates of k are in the reciprocal axes of the conventional cell.", "The remaining notes are on the crystal's structure and ground state.", "The gap in r²SCAN is typically 20 to 30% too narrow, by our tests."], "caution": "Some of these results are doubtful; see the notes after them.", "structure": {"cell": {"a": 5.924, "b": 10.239, "c": 5.782, "beta": 109.83}, "sites": [["Na", "2a", 0, 0, 0], ["Na", "4g", 0, 0.3456, 0], ["Li", "2d", 0, 0.5, 0.5], ["Ce", "4h", 0, 0.1674, 0.5], ["O", "4i", 0.222, 0, 0.7193], ["O", "8j", 0.2481, 0.3245, 0.7171]], "relaxed_in": "r²SCAN", "starting_structure": "a calculated one from the Alexandria database"}, "values": {"electron_mass_mₑ": 22, "electron_masses_by_direction_mₑ": {"along a": 15, "along b": 15, "normal to the ab plane": "over 50"}, "electron_density_of_states_mass_mₑ": 17, "effective_density_of_conduction_states_at_300_K_per_cm3": 1.8e+21, "conduction_bottom_at": "zone-boundary point k = (0, 0, 0.5)", "distance_to_the_next_conduction_band_eV": 0.06, "hole_mass_mₑ": 3.2, "hole_masses_by_direction_mₑ": {"at 13° from a": 1.9, "along b": 3.5, "at 13° from the normal to the ab plane": 7.5}, "hole_density_of_states_mass_mₑ": 4.5, "effective_density_of_valence_states_at_300_K_per_cm3": 2.4e+20, "valence_top_at": "zone-boundary point k = (0, 0, 0.5)", "distance_to_the_next_valence_band_eV": 0.04}, "ground_state": {"method": "r²SCAN", "program": "dft", "energy_above_hull_meV_per_atom": 40, "magnetic_order": "none"}, "notes_on_the_results": {"notes": ["Electrons, whose edge lies at the zone-boundary point k = (0, 0, 0.5): 15.1 mₑ along a, 15.4 along b and 170 normal to the ab plane, with a harmonic mean of 21.9. Their density-of-states mass, with all bands and valleys, is 17.1 mₑ. At the edge's own wavevector, the next band lies 0.25 eV higher. Among the states within 0.1 eV of the edge, that vertical distance falls to about 0.06 eV.", "The conduction band may be cerium's 4f, which r²SCAN misplaces."], "on_the_method": {"known_error": "We have no test on bands as narrow as its electrons' and holes', whose masses depend strongly on the functional, and whose real carriers often hop as small polarons."}}, "run_times": {"this_property": ["r²SCAN single point with band energies (12 atoms, 4×4×4 k-mesh, bands at 94 k-points): 17 s on 4 vCPUs (Intel Xeon).", "r²SCAN single point with band energies, 4 runs (12 atoms, 4×4×4 k-mesh): from 10 s (bands at 266 k-points) to 14 s (bands at 288 k-points) on 16 vCPUs (Intel Xeon), summing to 48 s.", "BoltzTraP2, band interpolation and Boltzmann transport (12 atoms, 16 bands, 620 irreducible k-points): 12 s on 4 vCPUs (Intel Xeon).", "Together these used 15 vCPU-minutes."]}}